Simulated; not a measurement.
{"formula": "ZnPd(NH3)4(C2O4)2·4H2O", "space_group": "I222", "property": "refractive index and optical absorption", "method": {"name": "r²SCAN+rVV10 by independent particles, moved to HSE06's gap, without excitons, local fields, phonons or spin–orbit coupling", "program": "dft", "known_error": "In our tests on three crystals of molecules or rare-gas atoms the refractive index was 6 to 9% too high, partly because their relaxed cells are denser than the measured ones."}, "notes": ["If this gap lies between the filled and the empty d levels of Pd, excitations within that shell can absorb light far below it.", "The onsets rest on HSE06's gap, which is too narrow in such crystals, and leave out excitons, which lower a real edge and so take back much of that error, or reverse it. In our two tests, that gap lay 0.3 and 0.4 eV above the measured edge of absorption.", "Coordinates of k are in the reciprocal axes of the conventional cell.", "The remaining notes are on the crystal's structure and ground state.", "In a crystal of molecules, the gap in r²SCAN+rVV10 was typically 35 to 45% narrower than by G₀W₀ in our tests."], "caution": "Some of these results are doubtful; see the notes after them.", "structure": {"cell": {"a": 7.094, "b": 7.118, "c": 15.013}, "sites": [["N", "8k", 0.0027, 0.2068, 0.5952], ["H", "8k", 0.0016, 0.3617, 0.9456], ["H", "8k", 0.0175, 0.1481, 0.6569], ["H", "8k", 0.1171, 0.2867, 0.4046], ["H", "8k", 0.1103, 0.5048, 0.8124], ["H", "8k", 0.1133, 0.2975, 0.5873], ["Zn", "2a", 0, 0, 0], ["Pd", "2c", 0, 0, 0.5], ["C", "8k", 0.1101, 0.0052, 0.8191], ["O", "4g", 0, 0.2852, 0], ["O", "4j", 0, 0.5, 0.148], ["O", "8k", 0.1877, 0.0145, 0.7453], ["O", "8k", 0.1909, 0.0037, 0.8945]], "relaxed_in": "r²SCAN+rVV10", "starting_structure": "a calculated one from the Materials Project"}, "values": {"refractive_index_at_long_wavelengths": 1.58, "electronic_permittivity": 2.48, "refractive_index_at_589_nm": 1.59, "refractive_index_at_589_nm_by_polarisation": {"along a": 1.56, "along b": 1.52, "along c": 1.69}, "birefringence_at_long_wavelengths": 0.159, "birefringence_at_589_nm": 0.168, "abbe_number": 51, "onset_of_direct_absorption_at_1_per_μm_eV": 5.5, "onset_above_band_gap_eV": 0.42, "onset_of_direct_absorption_at_10_per_μm_eV": 6.83, "direct_absorption_at_589_nm_per_μm": 0, "efficiency_of_an_ideal_solar_cell_0.5_μm_thick_by_direct_absorption_percent": 0.0}, "ground_state": {"method": "r²SCAN+rVV10", "program": "dft", "energy_above_hull_meV_per_atom": 57, "magnetic_order": "none"}, "notes_on_the_results": {"notes": ["Every transition is moved up by 1.49 eV, which makes the least direct gap 5.12 eV, as in HSE06. The band gap in HSE06 is 5.07 eV, and without phonons nothing is absorbed between the two.", "The transition across r²SCAN+rVV10's least direct gap, at the zone-boundary point k = (0.5, 0.5, 0.5), is forbidden or nearly so: its Kane energy 2|p|²/m is under 0.01 eV. The first transition at that point whose mean Kane energy is 1 eV or more lies 1.87 eV higher.", "Direct absorption that is under 1 per μm, but can still matter in a thick piece, begins at the least direct gap of 5.12 eV.", "The polarisations' onsets lie close together: their spread, from where one reaches 1 per μm to where all do, is 0.05 eV.", "Up to 12 eV, the mean ε₂, smoothed by 0.1 eV, has 5 peaks, of which the lowest in energy and the most prominent are 0.27 at 5.8 eV, 2.7 at 7.0 eV, 2.5 at 7.9 eV and 2.4 at 10.5 eV.", "Spin–orbit coupling, which is left out, narrows the band gap by 0.05 eV, and may move the onsets by as much."]}, "run_times": {"this_property": ["HSE06 single point with band energies (42 atoms, 16 k-points, bands at 3 k-points): 37 s on 16 vCPUs (Intel Xeon).", "r²SCAN+rVV10 single point with independent-particle optics (42 atoms, 48 k-points, 180 bands, k·p interpolation between the k-points): 79 s on 16 vCPUs (Intel Xeon).", "r²SCAN+rVV10 single point with independent-particle optics (42 atoms, 48 k-points, 1 k-point for the optics, 67 empty bands): 41 s on 16 vCPUs (Intel Xeon).", "Together these used 42 vCPU-minutes."]}}